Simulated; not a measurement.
{"formula": "La2Cu5Zn", "space_group": "Cmcm", "property": "electric field gradients and quadrupole couplings", "method": {"name": "r²SCAN", "program": "dft", "known_error": "In our tests on 74 crystals, 83 quadrupole couplings of various elements lay typically 10% from the measured ones, and within 25% four times in five, though small ones can be far off."}, "notes": ["The gradients are for atoms at rest. Vzz is the tensor's principal value of largest size. A coupling is the size of eQVzz/h, for the isotope's tabulated quadrupole moment Q (Stone, IAEA, INDC(NDS)-0833, 2021). A site's number counts its element's sites in the structure's order."], "caution": "Some of these results are doubtful; see the notes after them.", "structure": {"cell": {"a": 4.201, "b": 15.696, "c": 9.015}, "sites": [["La", "4a", 0, 0, 0], ["La", "4c", 0, 0.2114, 0.25], ["Cu", "4c", 0, 0.4013, 0.25], ["Cu", "8f", 0, 0.1747, 0.6153], ["Cu", "8f", 0, 0.3444, 0.5174], ["Zn", "4c", 0, 0.5614, 0.25]], "relaxed_in": "r²SCAN", "starting_structure": "a calculated one from the Alexandria database"}, "values": {"sites": {"La1": {"Vzz_1e21_V_per_m2": 2.37, "asymmetry": 0.3, "isotope": "139La", "quadrupole_coupling_size_MHz": 11.8, "highest_NQR_line_MHz": 2.51}, "La2": {"Vzz_1e21_V_per_m2": -3.82, "asymmetry": 0.74, "isotope": "139La", "quadrupole_coupling_size_MHz": 19.1, "highest_NQR_line_MHz": 3.85}, "Cu1": {"Vzz_1e21_V_per_m2": -2.29, "asymmetry": 0.71, "Vzz_axis": "along c", "isotope": "63Cu", "quadrupole_coupling_size_MHz": 12.2, "highest_NQR_line_MHz": 6.58}, "Cu2": {"Vzz_1e21_V_per_m2": 5.89, "asymmetry": 0.06, "Vzz_axis": "at 69° to its shortest bond (to Cu)", "isotope": "63Cu", "quadrupole_coupling_size_MHz": 31.3, "highest_NQR_line_MHz": 15.7}, "Cu3": {"Vzz_1e21_V_per_m2": -2.43, "asymmetry": 0.64, "Vzz_axis": "at 60° to its shortest bond (to Cu)", "isotope": "63Cu", "quadrupole_coupling_size_MHz": 12.9, "highest_NQR_line_MHz": 6.89}, "Zn": {"Vzz_1e21_V_per_m2": 5.41, "asymmetry": 0.27, "isotope": "67Zn", "quadrupole_coupling_size_MHz": 16.0, "highest_NQR_line_MHz": 4.72}}}, "ground_state": {"method": "r²SCAN", "program": "dft", "energy_above_hull_meV_per_atom": 48, "magnetic_order": "none"}, "notes_on_the_results": {"notes": ["By Löwdin's projections, Cu1's d orbitals hold 9.77 electrons, and dxy + dx²−y² − (dxz + dyz)/2 − dz² is 0.00, with z along the axis of Vzz; Cu2's d orbitals hold 9.75 electrons, and dxy + dx²−y² − (dxz + dyz)/2 − dz² is +0.02, with z along the axis of Vzz; Cu3's d orbitals hold 9.74 electrons, and dxy + dx²−y² − (dxz + dyz)/2 − dz² is 0.00, with z along the axis of Vzz. These counts move charge from anions to cations, so they compare only between sites with like neighbours, and to about 0.03 electron. A positive imbalance makes Vzz more positive, but uneven p orbitals, which aren't counted, often outweigh it.", "At La1, La2 and Zn, a coarser mesh of k-points may change the gradient by up to a quarter, or by 0.04 × 10²¹ V/m² where it is small."]}, "run_times": {"this_property": ["r²SCAN single point with electric field gradients, 2 runs (16 atoms): 22 s (288 k-points) and 39 s (640 k-points) on 16 vCPUs.", "r²SCAN single point (16 atoms, 288 k-points): 60 s on 16 vCPUs (Intel Xeon).", "Together these used 32 vCPU-minutes."]}}